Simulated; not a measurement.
{"material": "Fddd TiSi₂(111) on P4/mmm TaRu(101)", "family": "joints between two conductors", "design": {"substrate": "TaRu", "film": "TiSi2", "fit": 1}, "method": "One abrupt interface between two stoichiometric slabs in vacuum, at 0 K, with the film strained to the substrate. Indices are on the axes of each space group's standard setting. Each crystal was relaxed beforehand in r²SCAN+rVV10 in VASP. The learned potential PET-MAD ranked its faces and endings, and with D3 chose the arrangement, and but for magnetic metals and some other magnets set the film's thinning and inner displacements and each slab's far face, which DFT holds as they are. r²SCAN+rVV10 in our DFT code (PAW, 480 eV, dipole correction) relaxed up to 6 Å on each side of the interface, and the same atoms of each slab alone, for up to three pairs of endings. The values are those of the pair with the highest work of separation less the cost of its two cuts, which is the potential's less what the bare slabs gain in DFT.", "check_against_measurements": {"summary": "The works were compared with published values for 30 pairs. The 6 pairs of solid elements, whose values rest on estimated surface energies, were 0.27 J/m² off (root mean square), but the 24 of a metal on a carbide, nitride or boride, mostly measured as liquid drops and then raised by 28% (the median by which the solid metals' calculated surface energies exceed their liquids' measured surface tensions), were 1.3 J/m² too high on average, and their differences hardly beat predicting none (1.15 against 1.26 J/m²). The work functions of 41 faces, nearly all of elements, were 0.31 eV off, and 0.11 eV too low on average. Works between other compounds, and the distance, are unchecked. About a fifth of the library was added after this comparison: most of its magnets, ordered alloys and semimetals, every crystal of over 24 atoms, and those with Pr, Nd or a noble gas.", "properties": {"work of separation": {"bar": "missed, with an error in a change of 1.18 J/m², against a bar of 0.45 and 1.44 for predicting no change", "least_change_taken_as_resolved": "1.45 J/m²"}, "contact potential": {"bar": "missed, with an error in a change of 0.41 eV, against a bar of 0.30 and 0.82 for predicting no change", "least_change_taken_as_resolved": "0.45 eV"}}}, "warnings": ["Nothing tests how far the two crystals would react in time, or whether this interface could be grown. Other faces, endings or oxygen contents can give very different values."], "caution": "Some of these results are doubtful; see the notes after them.", "substrate": {"formula": "TaRu", "space_group": "P4/mmm", "lattice_lengths_A": [3.042, 3.042, 3.378], "face": "(101)", "cells_in_the_ending": 1, "outer_planes_before_relaxing": "TaRu, TaRu at 2.3 Å", "on_the_relaxed_bare_face": "each element's outermost atom lies at a depth of 0.0 Å for Ta and 0.2 Å for Ru", "bare_work_function_eV": 4.66}, "film": {"formula": "TiSi2", "space_group": "Fddd", "lattice_lengths_A": [4.777, 8.226, 8.508], "face": "(111)", "cells_in_the_ending": 1, "outer_planes_before_relaxing": "Si, Si at 0.9 Å, Ti at 1.3 Å, Ti at 2.2 Å (the cut goes through a plane of Si₂, and leaves it partly filled, with Si)", "on_the_relaxed_bare_face": "each element's outermost atom lies at a depth of 0.0 Å for Si and 0.9 Å for Ti", "note": "The lattice lengths are the unstrained crystal's, and the bare levels the strained film's.", "bare_work_function_eV": 4.64}, "fit": "3 cells of TiSi₂(111) on 5 of TaRu(101), with [2-1-1] along [12-1], in 69.1 Å² and 132 atoms; the film is strained by +4.7% and −2.2% in the plane and −0.7% along its normal", "values": {"work_of_separation_J_per_m2": 3.69, "shortest_distance_across_A": 2.3, "contact_potential_eV": -0.02}, "standard_errors": {}, "definitions": {"work_of_separation_J_per_m2": "The energy to part the interface into two relaxed slabs, with the film still strained.", "shortest_distance_across_A": "The shortest distance between an atom of the substrate and one of the film.", "contact_potential_eV": "The film's work function less the substrate's, on the bare faces that join."}, "search": ["the learned potential PET-MAD, with D3's dispersion, relaxed 32 placings, and has a work of separation of 4.42 J/m² for this one", "TaRu ends, before relaxing and in one cell of its face, in TaRu, TaRu at 2.3 Å", "TiSi₂ ends, before relaxing and in one cell of its face, in Si, Si at 0.9 Å, Ti at 1.3 Å, Ti at 2.2 Å (the cut goes through a plane of Si₂, and leaves it partly filled, with Si)"], "other_endings": [], "bonding": "shortest distance across 2.30 Å (Si–Ru, the film's atom first); contacts within 1.17 times their covalent radii and 0.7 Å of both atoms' shortest: Si–Ru 11.6 per nm² at 2.30–2.73 Å, Si–Ta 13.0 per nm² at 2.50–2.81 Å, Ti–Ta 7.2 per nm² at 2.86–3.32 Å, Ti–Ru 1.4 per nm² at 2.91 Å", "structure": {"cell_A": [[-6.084, 4.546, 0.0], [-3.042, -9.092, 0.0], [0.0, 0.0, 40.32]], "symbols": "Ta Ru Ta Ru Ta Ru Ta Ru Ta Ru Ta Ru Ta Ru Ta Ru Ta Ru Ta Ru Ta Ru Ta Ru Ta Ru Ta Ru Ta Ru Ta Ru Ta Ru Ta Ru Ta Ru Ta Ru Ta Ru Ta Ru Ta Ru Ta Ru Ta Ru Ta Ru Ta Ru Ta Ru Ta Ru Ta Ru Si Si Ti Ti Si Si Si Si Ti Ti Si Si Si Si Ti Ti Si Si Si Si Ti Ti Si Si Si Si Ti Ti Si Si Si Si Ti Ti Si Si Si Si Ti Ti Si Si Si Si Ti Ti Si Si Si Si Ti Ti Si Si Si Si Ti Ti Si Si Si Si Ti Ti Si Si Si Si Ti Ti Si Si", "substrate_atoms": 60, "positions_from_the_learned_potential_A": [[-6.08, -1.51, 6.77], [-4.56, -3.78, 6.98], [-6.08, -3.78, 9.02], [-4.56, -1.5, 9.04], [-6.08, -1.56, 11.3], [-4.56, -3.83, 11.3], [-5.78, -4.12, 13.57], [-4.55, -1.67, 13.46], [-5.9, -2.14, 15.83], [-4.51, -4.59, 16.01], [-5.94, -4.57, 18.37], [-4.41, -2.35, 17.86], [-6.08, 3.04, 6.77], [-4.56, 0.77, 6.98], [-6.08, 0.76, 9.02], [-4.56, 3.04, 9.04], [-6.08, 2.99, 11.3], [-4.56, 0.71, 11.3], [-6.23, 0.52, 13.66], [-4.54, 2.92, 13.41], [-5.92, 2.37, 15.69], [-4.44, 0.03, 16.08], [-6.05, 0.02, 18.29], [-4.36, 2.13, 18.34], [-3.04, -1.51, 6.77], [-1.52, -3.78, 6.98], [-3.04, -3.78, 9.02], [-1.52, -1.5, 9.04], [-3.04, -1.56, 11.3], [-1.52, -3.83, 11.3], [-2.95, -4.17, 13.6], [-1.54, -1.61, 13.39], [-2.86, -2.25, 15.65], [-7.5, -0.04, 15.99], [-2.93, -4.5, 18.23], [-1.36, -2.26, 17.78], [-6.08, -6.05, 6.77], [-1.52, 0.77, 6.98], [-3.04, 0.76, 9.02], [-4.56, -6.05, 9.04], [-6.08, -6.11, 11.3], [-1.52, 0.71, 11.3], [-3.24, 0.56, 13.69], [-4.59, -6.54, 13.73], [-6.2, -6.63, 16.02], [-1.47, 0.14, 15.77], [-2.8, -0.14, 18.28], [-4.42, -6.99, 17.96], [-3.04, -6.05, 6.77], [-7.6, -3.78, 6.98], [-3.04, -8.33, 9.02], [-7.61, -1.5, 9.04], [-3.04, -6.11, 11.3], [-7.6, -3.83, 11.3], [-3.02, -8.61, 13.53], [-7.54, -1.96, 13.61], [-2.98, -6.65, 15.86], [-7.47, -4.23, 15.62], [-8.8, -4.59, 17.78], [-7.46, -2.26, 18.04], [-2.58, -2.01, 33.55], [-6.03, -0.32, 32.92], [-7.61, -4.36, 32.62], [-4.99, -2.54, 31.78], [-7.55, -1.93, 31.2], [-4.92, -0.1, 30.45], [-6.4, -4.13, 30.23], [-3.87, -2.35, 29.24], [-6.36, -1.68, 28.94], [-7.77, -4.41, 28.03], [-5.24, -3.79, 27.71], [-7.69, -1.96, 26.77], [-5.11, -1.46, 26.54], [-6.55, -4.19, 25.59], [-4.02, -3.56, 25.28], [-6.46, -1.75, 24.36], [-3.89, -1.1, 24.07], [-5.41, -3.83, 23.08], [-7.88, -3.32, 22.82], [-5.32, -1.51, 22.08], [-7.87, -0.88, 21.43], [-4.17, -3.56, 20.76], [-6.68, -2.93, 20.31], [-4.52, -1.26, 19.89], [-7.65, -2.01, 33.55], [-5.02, -4.86, 32.92], [-3.55, 0.19, 32.62], [-3.98, -7.09, 31.78], [-6.54, -6.47, 31.2], [-3.91, -4.64, 30.45], [-2.34, 0.41, 30.23], [-2.85, -6.89, 29.24], [-5.34, -6.23, 28.94], [-3.72, 0.13, 28.03], [-1.18, 0.76, 27.71], [-3.64, 2.58, 26.77], [-4.1, -6.01, 26.54], [-2.5, 0.36, 25.59], [-3.0, -8.1, 25.28], [-5.43, -6.28, 24.37], [-2.84, -5.63, 24.12], [-1.31, 0.72, 23.08], [-3.78, 1.23, 22.9], [-4.22, -6.01, 22.22], [-6.76, -5.41, 21.41], [-3.17, -8.14, 20.61], [-2.73, 1.51, 20.31], [-4.2, -5.86, 19.96], [-3.6, 2.53, 33.55], [-0.96, -0.32, 32.92], [-2.54, -4.36, 32.62], [-6.0, 2.01, 31.78], [-2.48, -1.93, 31.2], [-8.98, -4.64, 30.45], [-7.41, 0.41, 30.23], [-4.88, 2.2, 29.24], [-1.29, -1.68, 28.94], [-2.7, -4.41, 28.03], [-6.25, 0.76, 27.71], [-2.62, -1.96, 26.77], [-6.13, 3.08, 26.54], [-1.49, -4.19, 25.59], [-5.03, 0.99, 25.28], [-1.37, -1.73, 24.34], [-4.87, 3.46, 24.08], [-6.45, 0.7, 23.08], [-2.81, -3.32, 22.89], [-6.2, 3.08, 22.11], [-2.69, -0.88, 21.58], [-5.16, 0.92, 20.83], [-1.67, -3.2, 20.15], [-6.17, 3.07, 19.78]], "relaxed_positions_A": [[-6.08, -1.51, 6.77], [-4.56, -3.78, 6.98], [-6.08, -3.78, 9.02], [-4.56, -1.5, 9.04], [-6.08, -1.56, 11.3], [-4.56, -3.83, 11.3], [-5.82, -4.07, 13.58], [-4.54, -1.63, 13.44], [-5.94, -2.05, 15.82], [-4.52, -4.47, 15.99], [-5.95, -4.51, 18.32], [-4.45, -2.25, 17.91], [-6.08, 3.04, 6.77], [-4.56, 0.77, 6.98], [-6.08, 0.76, 9.02], [-4.56, 3.04, 9.04], [-6.08, 2.99, 11.3], [-4.56, 0.71, 11.3], [-6.22, 0.57, 13.66], [-4.55, 2.94, 13.42], [-5.97, 2.44, 15.7], [-4.47, 0.12, 16.04], [-6.09, 0.12, 18.32], [-4.35, 2.19, 18.36], [-3.04, -1.51, 6.77], [-1.52, -3.78, 6.98], [-3.04, -3.78, 9.02], [-1.52, -1.5, 9.04], [-3.04, -1.56, 11.3], [-1.52, -3.83, 11.3], [-2.99, -4.08, 13.6], [-1.52, -1.58, 13.39], [-2.89, -2.18, 15.66], [-7.52, 0.07, 15.98], [-2.96, -4.43, 18.24], [-1.41, -2.12, 17.85], [-6.08, -6.05, 6.77], [-1.52, 0.77, 6.98], [-3.04, 0.76, 9.02], [-4.56, -6.05, 9.04], [-6.08, -6.11, 11.3], [-1.52, 0.71, 11.3], [-3.21, 0.59, 13.68], [-4.58, -6.49, 13.7], [-6.22, -6.54, 15.97], [-1.49, 0.24, 15.76], [-2.88, -0.05, 18.13], [-4.43, -6.95, 17.99], [-3.04, -6.05, 6.77], [-7.6, -3.78, 6.98], [-3.04, -8.33, 9.02], [-7.61, -1.5, 9.04], [-3.04, -6.11, 11.3], [-7.6, -3.83, 11.3], [-3.01, -8.54, 13.53], [-7.55, -1.85, 13.57], [-3.02, -6.54, 15.84], [-7.52, -4.17, 15.65], [-8.85, -4.49, 17.8], [-7.5, -2.21, 18.05], [-2.63, -1.98, 33.62], [-6.08, -0.28, 32.99], [-7.66, -4.32, 32.68], [-5.04, -2.5, 31.85], [-7.6, -1.89, 31.27], [-4.97, -0.06, 30.52], [-6.45, -4.1, 30.3], [-3.92, -2.31, 29.31], [-6.4, -1.65, 29.01], [-7.82, -4.38, 28.09], [-5.28, -3.75, 27.78], [-7.74, -1.93, 26.83], [-5.16, -1.43, 26.61], [-6.6, -4.15, 25.66], [-4.07, -3.52, 25.35], [-6.48, -1.71, 24.41], [-3.93, -1.07, 24.12], [-5.43, -3.78, 23.13], [-7.89, -3.28, 22.84], [-5.33, -1.46, 22.12], [-7.85, -0.82, 21.46], [-4.16, -3.48, 20.79], [-6.69, -2.87, 20.28], [-4.55, -1.16, 19.93], [-7.7, -1.98, 33.62], [-5.07, -4.83, 32.99], [-3.6, 0.22, 32.68], [-4.02, -7.05, 31.85], [-6.59, -6.44, 31.27], [-3.96, -4.61, 30.52], [-2.39, 0.45, 30.3], [-2.9, -6.86, 29.31], [-5.39, -6.2, 29.01], [-3.76, 0.17, 28.09], [-1.23, 0.79, 27.78], [-3.69, 2.62, 26.83], [-4.15, -5.97, 26.61], [-2.55, 0.39, 25.66], [-3.05, -8.07, 25.35], [-5.45, -6.24, 24.41], [-2.87, -5.6, 24.16], [-1.32, 0.77, 23.13], [-3.77, 1.28, 22.94], [-4.21, -5.96, 22.23], [-6.75, -5.37, 21.42], [-3.18, -8.06, 20.62], [-2.75, 1.51, 20.27], [-4.26, -5.77, 19.98], [-3.64, 2.57, 33.62], [-1.01, -0.28, 32.99], [-2.59, -4.32, 32.68], [-6.05, 2.04, 31.85], [-2.53, -1.89, 31.27], [-9.03, -4.61, 30.52], [-7.46, 0.45, 30.3], [-4.93, 2.24, 29.31], [-1.34, -1.65, 29.01], [-2.75, -4.38, 28.09], [-6.3, 0.79, 27.78], [-2.67, -1.93, 26.83], [-6.17, 3.12, 26.61], [-1.53, -4.15, 25.66], [-5.08, 1.02, 25.35], [-1.39, -1.66, 24.39], [-4.9, 3.49, 24.12], [-6.47, 0.74, 23.14], [-2.81, -3.28, 22.93], [-6.21, 3.13, 22.12], [-2.68, -0.84, 21.63], [-5.18, 1.0, 20.88], [-1.69, -3.12, 20.16], [-6.11, 3.13, 19.79]], "largest_force_eV_per_A": 0.048}, "notes_on_the_results": {"warnings": ["The joined cell has rearranged, moving an atom of Si in TiSi₂ by 1.3 Å, and another search could end elsewhere.", "Alone, the slab of TiSi₂ has rearranged, moving an atom of Si by 1.4 Å, much as in the joined cell. Its bare levels are that slab's, and the work is measured against it."]}, "run_times": ["structure search with the learned potential PET-MAD and D3 (132 atoms): 375 s on 16 vCPUs (AMD EPYC).", "r²SCAN+rVV10 relaxation of a slab in our DFT code, 3 runs (60 to 132 atoms): 60 to 269 s each on 16 vCPUs (AMD EPYC, Intel Xeon).", "r²SCAN+rVV10 single point of a slab in our DFT code, 3 runs (60 to 132 atoms): 71 to 285 s each on 16 vCPUs (AMD EPYC)."]}